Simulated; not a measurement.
{"formula": "Tl2ZnSnSe4", "space_group": "I-42m", "property": "refractive index and optical absorption", "method": {"name": "r²SCAN+rVV10 by independent particles, moved to HSE06's gap, without excitons, local fields, phonons or spin–orbit coupling", "program": "dft", "known_error": "In our tests on 54 crystals with direct gaps over 1.2 eV, it missed the refractive index measured below the gap by 3% on average, while Abbe numbers were about a quarter too high, and absorption near the edge was often only half the measured."}, "notes": ["If p, d or f levels of Tl form a band edge, spin–orbit coupling mixes them, which can brighten a weak or forbidden transition, though not one that parity forbids, and can shrink the spread between polarisations.", "The onsets share the error of HSE06's gap. In our tests on 56 compounds of Tl, Pb or Bi, HSE06 without spin–orbit coupling missed the measured gap by 0.5 eV on average, and was usually too wide.", "Coordinates of k are in the reciprocal axes of the conventional cell.", "The remaining notes are on the crystal's structure and ground state.", "Without spin–orbit coupling, a narrow gap in r²SCAN+rVV10 of a compound of Sb, Te, Hg or Tl can be too wide as well as too narrow.", "With spin–orbit coupling a gap in r²SCAN+rVV10 is usually too narrow, so it needn't be nearer the real one than the gap without."], "caution": "Some of these results are doubtful; see the notes after them.", "structure": {"cell": {"a": 8.052, "c": 6.609}, "sites": [["Tl", "4c", 0, 0.5, 0], ["Zn", "2a", 0, 0, 0], ["Sn", "2b", 0, 0, 0.5], ["Se", "8i", 0.1679, 0.1679, 0.2448]], "relaxed_in": "r²SCAN+rVV10", "starting_structure": "a calculated one, made by putting other elements into a structure from the Materials Project or the Crystallography Open Database and relaxing it with the learned potential PET-OMat"}, "values": {"refractive_index_at_long_wavelengths": 2.98, "electronic_permittivity": 8.91, "refractive_index_at_589_nm": 3.59, "refractive_index_at_589_nm_by_polarisation": {"across c": 3.6, "along c": 3.58}, "birefringence_at_long_wavelengths": 0.168, "birefringence_at_589_nm": 0.016, "abbe_number": null, "onset_of_direct_absorption_at_1_per_μm_eV": 2.06, "onset_above_band_gap_eV": 1.1, "onset_of_direct_absorption_at_10_per_μm_eV": 2.47, "direct_absorption_at_589_nm_per_μm": 1.9, "efficiency_of_an_ideal_solar_cell_0.5_μm_thick_by_direct_absorption_percent": 9.4}, "ground_state": {"method": "r²SCAN+rVV10", "program": "dft", "energy_above_hull_meV_per_atom": 0, "magnetic_order": "none"}, "notes_on_the_results": {"notes": ["Every transition is moved up by 0.18 eV, which makes the least direct gap 0.96 eV, as in HSE06. That is also its band gap.", "The transition across r²SCAN+rVV10's least direct gap, at the zone-boundary point k = (1, 0, 0), is forbidden or nearly so: its Kane energy 2|p|²/m is under 0.01 eV. The first transition at that point whose mean Kane energy is 1 eV or more lies 1.48 eV higher.", "Direct absorption that is under 1 per μm, but can still matter in a thick piece, begins at the least direct gap of 0.96 eV.", "Some polarisation reaches 1 per μm at 2.03 eV, and at 2.39 eV all of them do, a spread of 0.35 eV. By axis, it is first reached at 2.03 eV across c and 2.39 eV along c.", "Up to 8 eV, the mean ε₂, smoothed by 0.1 eV, has a peak of 13 at 4.9 eV.", "Light of 589 nm lies above the direct gap, so the index there is the real part of a complex one, which we haven't tested and which can change fast with the wavelength. The mean index rises by 0.6024 from 656 to 486 nm, for an Abbe number of 4.3, which doesn't count, since the crystal absorbs at or near those wavelengths.", "Sunlight (AM1.5G) offers 50.3 mA/cm² above the band gap of 0.96 eV, of which a film 500 nm thick on a mirror, with no reflection at its front, absorbs 15.9. With only the radiative loss of a perfect absorber with that gap, a film's efficiency would be 9.4%.", "Spin–orbit coupling, which is left out, narrows the least direct gap by 0.20 eV, and may move the onsets by as much. The absorption at 589 nm could then be much stronger."]}, "run_times": {"this_property": ["HSE06 single point with band energies (8 atoms, 4×4×4 k-mesh, bands at 2 k-points): 38 s on 16 vCPUs (Intel Xeon).", "r²SCAN+rVV10 single point with independent-particle optics (8 atoms, 144 k-points, 72-point k-mesh for the optics, 97 bands, k·p interpolation between the k-points): 50 s on 4 vCPUs (Intel Xeon).", "r²SCAN+rVV10 single point with independent-particle optics (8 atoms, 144 k-points, 1 k-point for the optics, 13 empty bands): 36 s on 4 vCPUs (Intel Xeon).", "Together these used 16 vCPU-minutes."]}}